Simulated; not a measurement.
{"formula": "CsErCdTe3", "space_group": "Cmcm", "property": "point defect", "of": {"defect": "Cd on Cs's site"}, "method": {"name": "HSE06 supercell at one k-point, with the atoms held where r²SCAN+rVV10 left them after a search in PBEsol, and corrected for its size", "program": "VASP 6.6.1, with our DFT code for the band gap and the permittivities, and pydefect 0.10.1 for the correction"}, "notes": ["Charges from +1 to −1 were calculated, in a supercell of 48 atoms whose images lie 10.7 Å apart. There, at one mean-value k-point, away from Γ, VASP relaxed twelve defect structures with PBEsol, and then, with r²SCAN+rVV10, the best at each charge that the defect held. A relaxation stops, often at its first step in the second functional, once it is predicted to gain under 4 meV more in the first or 8 meV in the second, and that gain is counted. One that runs out of steps may have up to 50 meV left. The size correction (after Kumagai and Oba) uses a static permittivity of 7.3 to 14.3 by axis.", "Only the nearest neighbours are listed, so longer bonds may be left out.", "The remaining notes are on the crystal's structure and ground state.", "Er is calculated as trivalent, with its 4f electrons held in the core, so their moment and levels are left out. Its PAW file is pslibrary's, regenerated with an added f projector that was set by agreement with VASP.", "The gap in r²SCAN+rVV10 is typically 20 to 30% too narrow, by our tests.", "With spin–orbit coupling a gap in r²SCAN+rVV10 is usually too narrow, so it needn't be nearer the real one than the gap without.", "The ground state's values with spin–orbit coupling are our DFT code's without it, plus the changes that VASP finds in r²SCAN, since our DFT code can't add it with our PAW files that hold 4f electrons in the core."], "caution": "The crystal's structure or ground state is in some doubt; see the notes after the results.", "structure": {"cell": {"a": 4.465, "b": 16.732, "c": 11.707}, "sites": [["Cs", "4c", 0, 0.2511, 0.25], ["Er", "4a", 0, 0, 0], ["Cd", "4c", 0, 0.5416, 0.25], ["Te", "4c", 0, 0.9362, 0.25], ["Te", "8f", 0, 0.3762, 0.5435]], "relaxed_in": "r²SCAN+rVV10", "starting_structure": "a measured one from the Crystallography Open Database"}, "values": {"host_band_gap_eV": 2.2, "stable_charges": [1, 0, -1], "transition_levels": [{"charges": "+1/0", "above_valence_band_eV": 0.71, "below_conduction_band_eV": 1.48}, {"charges": "0/-1", "above_valence_band_eV": 0.96, "below_conduction_band_eV": 1.23}]}, "ground_state": {"method": "r²SCAN+rVV10", "program": "our DFT code", "energy_above_hull_meV_per_atom": 0, "magnetic_order_without_4f_moments": "none"}, "notes_on_the_results": {"notes": ["VASP then ran HSE06 on four of the defect's structures and on the perfect cell, with the atoms held. Those are the states that were stable in r²SCAN or might become so, and the hybrid hasn't tested any other charge. The valence-band top is the perfect cell's highest level, moved by r²SCAN's step from its k-point to the true top, and the gap of 2.2 eV is HSE06's by our DFT code. These values leave out spin–orbit coupling, which narrows the ground state's gap by 0.26 eV. The 4f electrons of Er are held in the core, so any band edge, level or trapping that they would bring is left out.", "As the Fermi level rises through the gap, the defect's charge goes from +1 to 0, then −1. (+1/0) lies 0.71 eV above the valence-band top and 1.48 eV below the conduction-band bottom. (0/−1) lies 0.96 eV above the valence-band top and 1.23 eV below the conduction-band bottom.", "Counting from the valence-band top, the study from r²SCAN+rVV10's energies, in the same gap, has (+1/0) at 0.61 eV; (0/−1) at 0.93 eV.", "At a charge of +1, it has 4 Te at 2.90 to 3.27 Å, 2 Cd at 3.08 to 3.13 Å and 1 Cs at 4.64 Å, where Cs had 8 Te at 3.82 to 4.02 Å, 2 Cd at 4.16 Å and 2 Cs at 4.46 Å (of which 1 Cs is now 4.70 Å away and 4 Te are now 5.18 to 5.42 Å away), and lies 1.8 Å off the site. At a charge of 0, with one unpaired electron and 48% of the atoms' spin on one Cd, it has 3 Te at 2.99 to 3.04 Å, 2 Cd at 4.22 to 4.31 Å and 2 Cs at 4.58 to 4.66 Å, where Cs had 8 Te at 3.82 to 4.02 Å, 2 Cd at 4.16 Å and 2 Cs at 4.46 Å (of which 5 Te are now 4.22 to 5.43 Å away), and lies 1.5 Å off the site. At a charge of −1, it has 8 Te at 3.61 to 4.16 Å, 2 Cs at 4.25 to 4.29 Å and 2 Cd at 4.30 to 4.33 Å, where Cs had 8 Te at 3.82 to 4.02 Å, 2 Cd at 4.16 Å and 2 Cs at 4.46 Å, and lies 0.3 Å off the site.", "The remaining notes are on the crystal's structure and ground state.", "The ground state's band edges weren't searched for again with spin–orbit coupling, so its gap with that may be too wide."], "on_the_method": {"known_error": "This sort of defect wasn't checked systematically, but donors' levels deeper than 0.1 eV were 0.3 eV from measured ones on average, and anion vacancies' 0.5 eV."}}, "run_times": {"this_property": ["Our DFT code, r²SCAN single point, 2 runs (12 atoms): 7 s (24 k-points) and 13 s (120 k-points) on 4 vCPUs (AMD EPYC).", "Our DFT code, r²SCAN single point with band energies (12 atoms, 24 k-points, bands at 48 k-points): 9 s on 16 vCPUs (AMD EPYC).", "Our DFT code, r²SCAN single point with band energies, 2 runs (12 atoms): 7 s (24 k-points, bands at 8 k-points) and 11 s (81 k-points, bands at 4 k-points) on 4 vCPUs (AMD EPYC).", "Our DFT code, HSE06 single point with band energies (12 atoms, 24 k-points, bands at 1 k-point): 2.1 min on 16 vCPUs (Intel Xeon).", "Our DFT code, r²SCAN DFPT Γ-point phonons, permittivity and Born charges with their ground state (12 atoms, 48 k-points, 256-point k-mesh for the field's response in a reduced basis): 13 min on 16 vCPUs (Intel Xeon).", "pydefect, finite-size charge corrections, 17 runs: 2 to 3 s each on 4 vCPUs (AMD EPYC), summing to 48 s.", "Its runs, timed or not, include those on the perfect crystal, and the semilocal search for the defect's structures."]}}